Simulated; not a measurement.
{"formula": "Rb2PbZn2Se4", "space_group": "C2/m", "property": "orbital make-up of the electronic states", "method": {"name": "r²SCAN+rVV10, with Löwdin's projections of the states", "program": "our DFT code", "known_error": "In our tests on 61 crystals, our DFT code and VASP agreed within 0.05 eV on a centre and 1 point on a share nine times in ten, but another choice of orbitals often changes a share by 10 to 60% of itself, and typically moves a centre by 0.1 eV, or by 0.3 for an early metal's d and 0.7 for a metal's p."}, "notes": ["Our DFT code projects the states on free atoms' orbitals, made orthogonal by Löwdin's method, and our own script averages over energy, so counts and shares are approximate.", "A shell's centre is the mean energy of the middle 80% of its filled states, over all its element's atoms, and its marks are the means around their 10% and 90% points. Its count includes its share of the bonds, so a formally empty shell has one too.", "In our tests against measurement (in arXiv:1505.05245 and arXiv:2007.11150), r²SCAN put the d states of Zn and Cd 1.6 to 3.2 eV too high.", "Energies are from the valence-band top, and states are counted down to −17 eV. A shell may have gaps between its marks, so its centre is a mean and needn't be a level. Weight in a distant band can pull a mark far out, and the centre too.", "The shares of the highest filled and the lowest empty state are means over any states that are degenerate with them. Those within 0.3 eV can differ, since a flatter band nearby can outweigh that state.", "These states are calculated without spin–orbit coupling, which would split Pb 6p, Rb 4p and Se 4p.", "The remaining notes are on the crystal's structure and ground state.", "Without spin–orbit coupling, the gap in r²SCAN+rVV10 of a compound of Pb, Bi or Po can be far wider than the real one, as it is in PbTe and Bi₂Te₃.", "With spin–orbit coupling a gap in r²SCAN+rVV10 is usually too narrow, so it needn't be nearer the real one than the gap without."], "caution": "Some of these results are doubtful; see the notes after them.", "values": {"filled_shells": {"Rb 4p": {"electrons_per_atom": 6.0, "centre_eV": -11.24, "lower_mark_eV": -11.5, "upper_mark_eV": -11.1}, "Pb 6s": {"electrons_per_atom": 2.0, "centre_eV": -7.06, "lower_mark_eV": -9.2, "upper_mark_eV": -0.9}, "Pb 6p": {"electrons_per_atom": 1.6, "centre_eV": null, "lower_mark_eV": null, "upper_mark_eV": -1.7}, "Zn 3d": {"electrons_per_atom": 10.0, "centre_eV": -6.95, "lower_mark_eV": -7.1, "upper_mark_eV": -6.7}, "Se 4p": {"electrons_per_atom": 5.1, "centre_eV": -2.3, "lower_mark_eV": -5.1, "upper_mark_eV": -0.8}}, "shares_within_0.3_eV_of_the_valence_band_top_percent": {"Se 4p": 80, "Pb 6s": 14, "Pb 6p": 1, "Zn 3d": 1, "the rest": 6}, "shares_within_0.3_eV_of_the_conduction_band_bottom_percent": {"Pb 6p": 45, "Se 4p": 8, "the rest": 47}, "shares_of_the_highest_filled_state_percent": {"Se 4p": 79, "Pb 6s": 14, "the rest": 6}, "shares_of_the_lowest_empty_state_percent": {"Pb 6p": 53, "Se 4p": 4, "the rest": 43}}, "structure": {"cell": {"a": 16.161, "b": 4.181, "c": 8.104, "beta": 110.42}, "sites": [["Rb", "4i", 0.1279, 0, 0.5371], ["Pb", "2a", 0, 0, 0], ["Zn", "4i", 0.3276, 0, 0.0257], ["Se", "4i", 0.2079, 0, 0.1661], ["Se", "4i", 0.4714, 0, 0.2465]], "relaxed_in": "r²SCAN+rVV10", "starting_structure": "a calculated one from the Alexandria database"}, "ground_state": {"method": "r²SCAN+rVV10", "program": "our DFT code", "energy_above_hull_meV_per_atom": 20, "magnetic_order": "none"}, "notes_on_the_results": {"notes": ["Part of Pb 6p lies far down, among the s bands, which pull its lower mark down to −12.5 eV, and can pull its centre too, which comes out at −3.96 eV, so neither is given as a value.", "The highest energy at which Rb 4p holds most of the states is −11.04 eV, and the next band begins 2.90 eV above that.", "The rest of the states lies in shells that aren't named, such as most elements' outer s, or in no orbital, as between the atoms. At the conduction-band bottom it is so large that the named shells are a poor description. Most metals' empty p shells aren't projected on, so their neighbours' counts and shares take in part of that weight."]}, "run_times": {"this_property": ["Our DFT code, r²SCAN+rVV10 single point with density of states (9 atoms, 144 k-points, 1,568-point k-mesh for the density of states): 22 s on 16 vCPUs (AMD EPYC)."]}}